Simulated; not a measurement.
{"formula": "La2RuAgC", "space_group": "P4/mmm", "property": "plasma frequency and Fermi velocity", "method": {"name": "r²SCAN", "program": "The DFT code and BoltzTraP2 26.3.1", "known_error": "In our tests on 28 metals, its plasma frequencies missed the measured ones by 13% in the median and were mostly too high, most of all in the magnets Fe and FeSn, at 1.7 and 2.6 times the measured."}, "notes": ["BoltzTraP2 interpolated the bands from 180 irreducible k-points. The sums over the Fermi surface are at 300 K, without spin–orbit coupling. The plasma frequency is Drude's, unscreened. All electrons are taken to have one mean free path λ, which isn't calculated. Correlations that make electrons heavier are left out."], "structure": {"cell": {"a": 5.359, "c": 3.899}, "sites": [["La", "2e", 0, 0.5, 0.5], ["Ru", "1a", 0, 0, 0], ["Ag", "1c", 0.5, 0.5, 0], ["C", "1b", 0, 0, 0.5]], "relaxed_in": "r²SCAN", "starting_structure": "a calculated one from the Alexandria database"}, "values": {"plasma_frequency_eV": 4.29, "rms_fermi_velocity_1e5_m_per_s": 5.77, "resistivity_times_mean_free_path_1e-16_ohm_m2": 15.9, "lowest_plasma_frequency_eV": 3.67, "highest_plasma_frequency_eV": 5.33, "resistivity_times_mean_free_path_along_best_axis_1e-16_ohm_m2": 11.1, "resistivity_times_mean_free_path_along_worst_axis_1e-16_ohm_m2": 20.2}, "ground_state": {"method": "r²SCAN", "program": "dft", "energy_above_hull_meV_per_atom": 9, "magnetic_order": "none"}, "notes_on_the_results": {"notes": ["The plasma frequency is 3.67 eV in the ab plane and 5.33 along c, with a root mean square of 4.29. On their own k-mesh, these sums have 0.48 states per eV and atom at the Fermi level.", "The resistivity times λ is 20.2 × 10⁻¹⁶ Ω m² in the ab plane and 11.1 along c, with a harmonic mean of 15.9."]}, "run_times": {"this_property": ["r²SCAN single point with band energies, 3 runs (5 atoms, 384 k-points): from 10 s (bands at 80 k-points) to 22 s (bands at 320 k-points) on 4 vCPUs (AMD EPYC), summing to 43 s.", "BoltzTraP2, band interpolation and Boltzmann transport, 2 runs (5 atoms, 5 bands): 5 s (80 irreducible k-points) and 5 s (180 irreducible k-points) on 4 vCPUs (AMD EPYC).", "Together these used 3.5 vCPU-minutes."]}}